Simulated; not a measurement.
{"formula": "Cs2SnIBr3", "space_group": "I4mm", "property": "band gap", "method": {"name": "HSE06, without phonons or spin–orbit coupling, but for the values that name the coupling", "program": "dft", "known_error": "In our tests on 31 oxides and halides of Zn, Cd, Ga, In, Ge, Sn or Sb, HSE06's gap was nearly always narrower than the measured one, by 0.55 eV on average."}, "notes": ["The change that spin–orbit coupling makes to the gap is from HSE06 made self-consistent with it.", "If this is a halide perovskite, its gap with the coupling is far too narrow: in our tests by 0.5 eV with germanium, and in static cubic cells by 1.1 to 2.1 with tin and 1.5 with lead.", "Coordinates of k are in the reciprocal axes of the conventional cell."], "values": {"band_gap_eV": 1.53, "gap_type": "direct", "valence_top_at": "zone-boundary point k = (0.5, 0.5, 0)", "conduction_bottom_at": "zone-boundary point k = (0.5, 0.5, 0)", "least_direct_gap_eV": 1.53, "band_gap_with_spin_orbit_eV": 1.34, "least_direct_gap_with_spin_orbit_eV": 1.34}, "structure": {"cell": {"a": 5.752, "c": 18.494}, "sites": [["Cs", "2a", 0, 0, 0], ["Cs", "2a", 0, 0, 0.2721], ["Sn", "2a", 0, 0, 0.6259], ["I", "2a", 0, 0, 0.7999], ["Br", "2a", 0, 0, 0.4697], ["Br", "4b", 0, 0.5, 0.1304]], "relaxed_in": "r²SCAN+rVV10", "starting_structure": "a calculated one from the Open Quantum Materials Database"}, "ground_state": {"method": "r²SCAN+rVV10", "program": "dft", "energy_above_hull_meV_per_atom": 12, "band_gap_eV": 1.24, "band_gap_with_spin_orbit_eV": 1.06, "magnetic_order": "none"}, "run_times": {"this_property": ["HSE06 single point with band energies (7 atoms, 75 k-points, bands at 2 k-points): 16 s on 16 vCPUs (AMD EPYC).", "HSE06 single point (7 atoms, 16 k-points): 7 s on 16 vCPUs (Intel Xeon).", "HSE06+SOC single point (7 atoms, 16 k-points): 35 s on 16 vCPUs (AMD EPYC).", "Together these used 15 vCPU-minutes."]}}